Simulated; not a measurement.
{"formula": "TaVW4Mo2", "space_group": "P-4m2", "property": "relaxed structure and formation energy", "method": {"name": "r²SCAN", "program": "dft", "known_error": "On alloys and other crystals with few anions or none in our tests, it missed measured formation enthalpies by 0.05 eV per atom and volumes by 1.5% on average. Its competing phases and elements may have used any of our builds. Put on one zero, their energies agreed within 0.13 meV per atom in nine of ten, but about one magnetic run in fifty ended in another state."}, "notes": ["A learned potential took the relaxation's first steps, and DFT finished it. No distortion of lower symmetry was looked for, except any that an order of spins or orbitals brings, so the crystal may be unstable against one.", "The values with spin–orbit coupling rest on a further run, with no atom moved. All the others leave it out.", "The hull is built from a list of measured and predicted phases of these elements, in the same method. Most of those were relaxed by a learned potential and then loosely by DFT, which in a few left the potential's cell as it was.", "In our tests the cohesive energies of 22 transition metals missed by 0.4 eV per atom on average, and a compound carries its elements' errors in proportion.", "The states at the Fermi level are averaged over about 0.1 eV.", "A label such as W1 counts that element's sites, in the structure's order.", "The formation energy is relative to bcc Ta, bcc V, bcc W and bcc Mo.", "Our list of phases has no other structure of this formula, so none was compared."], "values": {"formation_energy_eV_per_atom": -0.098, "energy_above_hull_meV_per_atom": 21, "cohesive_energy_eV_per_atom": 7.07, "band_gap_eV": 0.0, "states_at_fermi_level_per_eV_per_atom": 0.41, "unenhanced_sommerfeld_coefficient_mJ_per_K2_per_mol_of_atoms": 0.96, "density_g_per_cm3": 15.3, "volume_Å3_per_atom": 15.73, "magnetic_order": "none", "formation_energy_with_spin_orbit_eV_per_atom": -0.092, "band_gap_with_spin_orbit_eV": 0.0, "states_at_fermi_level_with_spin_orbit_per_eV_per_atom": 0.42, "dimensions_of_bonding": 3, "is_polar": false, "nearest_neighbours_Å": {"V–Mo": 2.72, "V–W": 2.72, "W–Mo": 2.72, "W–W": 2.72, "Ta–Mo": 2.75}, "neighbours": {"Ta": "4 Mo at 2.75 Å and 10 W (4 at 2.75, 4 at 3.15 and 2 at 3.16 Å)", "V": "10 W (4 at 2.72, 4 at 3.15 and 2 at 3.16 Å) and 4 Mo at 2.72 Å", "W1": "4 Mo at 2.75 Å, 4 W at 2.75 Å, 4 Ta at 3.15 Å and 2 V at 3.16 Å", "W2": "4 W at 2.72 Å, 4 Mo at 2.72 Å, 4 V at 3.15 Å and 2 Ta at 3.16 Å", "W3": "2 V at 2.72 Å, 4 W (2 at 2.72 and 2 at 2.75 Å), 2 Ta at 2.75 Å and 6 Mo (1 at 3.10, 4 at 3.15 and 1 at 3.22 Å)", "Mo": "2 V at 2.72 Å, 10 W (4 at 2.72 to 2.75 and 6 at 3.10 to 3.22 Å) and 2 Ta at 2.75 Å"}, "lowest_mixture_of_other_formulas": [{"formula": "V2W7", "space_group": "P-3m1", "share_of_atoms": 0.562, "formation_energy_eV_per_atom": -0.087, "structure_is_by_analogy": true}, {"formula": "TaMo2", "space_group": "I4/mmm", "share_of_atoms": 0.25, "formation_energy_eV_per_atom": -0.182, "structure_is_from": "OQMD"}, {"formula": "Ta2W3Mo4", "space_group": "P-3m1", "share_of_atoms": 0.188, "formation_energy_eV_per_atom": -0.131, "structure_is_from": "Alexandria"}], "energy_above_that_mixture_meV_per_atom": 21}, "structure": {"cell": {"a": 4.461, "c": 6.321}, "sites": [["Ta", "1a", 0, 0, 0], ["V", "1c", 0.5, 0.5, 0.5], ["W", "1b", 0.5, 0.5, 0], ["W", "1d", 0, 0, 0.5], ["W", "2g", 0, 0.5, 0.2551], ["Mo", "2g", 0, 0.5, 0.7454]], "relaxed_in": "r²SCAN", "before_relaxation": {"source": "a calculated one from the Open Quantum Materials Database", "space_group": "P-4m2", "cell": {"a": 4.485, "c": 6.334}, "sites": [["Ta", "1a", 0, 0, 0], ["V", "1c", 0.5, 0.5, 0.5], ["W", "1b", 0.5, 0.5, 0], ["W", "1d", 0, 0, 0.5], ["W", "2g", 0, 0.5, 0.2553], ["Mo", "2g", 0, 0.5, 0.7453]]}}, "notes_on_the_results": {"notes": ["No lower state came from starting with parallel or opposed spins."]}, "run_times": {"relaxation_and_ground_state": ["The learned potential PET-OMat, first guess at the structure, which DFT may not use (8 atoms): 10 s on 4 vCPUs (AMD EPYC).", "r²SCAN single point, 9 runs: from 10 s (8 atoms, 256 k-points, light settings) to 36 s (16 atoms, 128 k-points, spin-polarised, light settings) on 4 vCPUs (AMD EPYC), summing to 3.2 min.", "r²SCAN single point (16 atoms, 128 k-points, spin-polarised, light settings): 19 s on 16 vCPUs (AMD EPYC).", "r²SCAN relaxation (8 atoms, 294 k-points, 5 steps): 16 s on 4 vCPUs (AMD EPYC).", "r²SCAN single point with band energies (8 atoms, 392 k-points, bands at 186 k-points): 27 s on 4 vCPUs (AMD EPYC).", "r²SCAN single point with density of states (8 atoms, 245 k-points, 1,960-point k-mesh for the density of states): 19 s on 4 vCPUs (AMD EPYC).", "r²SCAN+SOC single point with density of states (8 atoms, 245 k-points, 1,960-point k-mesh for the density of states): 26 s on 16 vCPUs (AMD EPYC).", "Together these used 30 vCPU-minutes."]}}